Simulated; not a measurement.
{"property": "core-level binding energies and their shifts (XPS)", "surface": "α-cristobalite SiO₂(101) with 4.9 single silanols per nm²", "species": "HNMe2 (dimethylamine), adsorbed whole. No atom of it is within bonding distance of the surface. It accepts 1 hydrogen bond.", "structure_from": "r²SCAN+rVV10 in our DFT code relaxed it, after a search with a learned potential. It's the lowest structure found in which the adsorbate stays whole, and its reactions, which may lead lower, weren't searched for. In that functional it lies at -0.89 eV from the clean slab and the free adsorbate.", "series": ["Core levels after adsorption of ammonia and the methylamines on α-cristobalite SiO₂(101) with 4.9 single silanols per nm², changing the number of methyl groups", "Core levels after adsorption of the secondary amines on α-cristobalite SiO₂(101) with 4.9 single silanols per nm², changing the alkyl groups", "Core levels after adsorption of HNMe2 on hydroxylated crystalline oxides, changing the oxide", "Core levels after adsorption of HNMe2 on hydroxylated SiO₂, changing its form and face", "Core levels after adsorption of HNMe2 on the metals, nitrides and oxides that meet in selective deposition, changing the surface", "Core levels after adsorption of HNMe2 on α-cristobalite SiO₂(101), changing how the surface is ended"], "slab": "The slab was cut from the bulk crystal, with two sheets of tetrahedra. Its lowest layers are held at the bulk's places, and their cut bonds are capped with H. Its top was annealed with the learned potential PET-MAD-S 1.6, and r²SCAN+rVV10 then chose among several forms. Here its cell has 64 O, 32 Si, 23 H, 2 C and N in all, on 1.63 nm², which makes 0.61 of the added species per nm².", "definition": "A binding energy is the energy that takes one electron out of that atom's core shell, with the other electrons relaxed and the nuclei held, as in the main line of an X-ray photoelectron spectrum (XPS). It counts from the clean face's vacuum level, with the substrate's own lines held where they are on the clean face, as spectra are aligned in practice. A measured spectrum counts from the sample's Fermi level, and so lies several eV lower, so it's the distances between the lines here, the substrate's included, that compare with one. A shift is this line less the other, so that a positive one is a higher binding energy. Its initial-state part is the change in the depth of the shell's Kohn–Sham level without a hole, and its final-state part is the rest, which is negative where the hole is better screened. Satellites, multiplets and vibrations are left out.", "method": "Plane-wave PAW DFT in VASP 6.6.1, in r²SCAN, HSE06 and PBEsol, all on that one structure, with a cutoff of 450 eV, real-space projectors, Gaussian smearing of 0.05 eV, the Γ point, and the Coulomb kernel cut off across the vacuum. The PAW files are O, Si_GW, H, C and N_GW. Each energy is the difference of two self-consistent total energies, with and without the hole (ΔSCF). The hole is spherical and has no spin, and the rest of the core is frozen. The runs have no spin. The electron leaves the slab. Our own classical correction turns the thin slab, with a hole in every cell, into a thick solid with one hole. It treats the hole as a charge in a layered dielectric (after Komsa and Pasquarello, Phys. Rev. Lett. 110, 095505, 2013), whose permittivity is the slab's own answer to a field in r²SCAN. With a hole the bands' fillings are held, with few or no empty bands, so VASP's warnings of too few bands and of their order are expected. The energy is minimised until a step gains under 3 meV, or for at most 16 steps (twice, if those still gain over 30), in PBEsol from the ground state's orbitals, and then in each other functional from the last one's. That aims at the state which grows out of the ground state, though where the hole pulls an empty level down, electrons can drift into it. Charges are Bader's, from critic2, and count the hole's own. They're only a rough guide to a shift, since a hole makes its atom's basin swell, and the border between two atoms of one element moves easily. So a species' gain of Bader electrons overstates what the hole draws from the slab, most of all where its atom is bonded to the surface. A bond here is a distance within about 0.4 Å of the sum of two covalent radii.", "scale": "The calculation gives only differences, so each functional is made to match one measured line of each element, which no shift depends on: N 1s at 405.52 eV in NH3 gas (as given by Jana and Herbert, 2023); C 1s at 290.84 eV in CH4 gas (as given by Wang and Chong, 2025); O 1s at 539.9 eV in H2O gas (as given by Ozaki et al., 2016); Si 2p3/2 at 107.1 eV in SiH4 gas (our estimate from the 107.3 eV that Ozaki et al., 2016 give for Si 2p, which we take for the doublet's centre).", "known_errors": "Our lab check was on OH, water and small molecules on oxides, half of them on TiO₂. r²SCAN missed 14 measured shifts between two lines of one element in one sample by 0.30 eV on average, or 11% of their mean size (HSE06 by 0.31 eV and PBEsol by 0.29 eV), and by 1.1 at most, and had the right sign in 14 of the 14 of 0.2 eV or more. It missed 4 distances between lines of unlike elements by 0.34 eV on average, or 0.16% (HSE06 by 0.26 eV and PBEsol by 0.53 eV), and by 0.5 at most. That met our own marks. It had no case like this one, with such a species on this sort of substrate, so these values' errors may be larger. On the molecules by which we chose the PAW files, r²SCAN's shifts differed on average from those of all-electron PySCF, whose whole core relaxes, by 0.04 eV for N (1%; 8 molecules; 0.02 eV in the final-state part alone), 0.05 eV for C (1%; 10 molecules; 0.03 eV in the final-state part alone), 0.03 eV for O (2%; 8 molecules; 0.05 eV in the final-state part alone) and 0.18 eV for Si (7%; 6 molecules; 0.11 eV in the final-state part alone). In tests on a few insulators and semiconductors, a line moved by 0.03 eV on average and 0.16 at most with the holes twice as far apart, at the same coverage (21 holes, in PBEsol); by 0.03 eV on average and 0.10 at most with a thicker slab (9 holes, in PBEsol); by 0.01 eV on average and 0.08 at most with a finer k-mesh (15 holes, in PBEsol); by 0.03 eV on average and 0.13 at most with a cutoff of 600 eV and exact projectors (9 holes, in r²SCAN). Between our thin slabs of one compound, the distance of the substrate's own lines from each other varies by up to about 0.4 eV (0.7 in SrTiO₃). No shift of a surface species from a free molecule was checked against measurements, and such a one also has the error of the face's vacuum level. The lines are for this coverage, and include the field of the species in the other cells. In three PBEsol tests outside metals, a quarter of the coverage moved a line by 0.14 to 0.37 eV, or 14 to 27% of the species' change to the vacuum level. A line also depends on its structure: bonds 0.02 Å shorter moved one molecule's Hf 4f by 0.22 eV.", "substrate": {"about": "Its own lines are of a hole on one atom near the clean slab's middle, which is only 4 Å under its outermost atoms, moved by their initial-state shifts to the mean of that element's atoms there.", "binding_energy_eV": {"Si 2p3/2": {"r²SCAN": 108.64, "HSE06": 108.69, "PBEsol": 108.4}, "O 1s": {"r²SCAN": 537.97, "HSE06": 537.95, "PBEsol": 537.94}}, "electronic_permittivity_in_the_slab's_middle_in_r²SCAN": 2.2, "change_of_the_vacuum_level_from_the_clean_face's_in_r²SCAN_eV": -0.5}, "lines": [{"line": "N 1s", "atom": "N1", "which_is": "N in HNMe2 (which has no bond to the surface), bonded to H and 2 C", "atoms_like_it_with_itself": 1, "bond_lengths_ang": {"H": [1.02], "C": [1.46, 1.46]}, "hydrogen_bonds": ["accepted from O, 1.49 Å from the H"], "height_over_the_clean_face's_outermost_heavy_atom_ang": 1.3, "binding_energy_eV": {"r²SCAN": 405.21, "HSE06": 405.25, "PBEsol": 405.29}, "shifts": [{"from": "free HNMe2's N bonded to H and 2 C", "eV": {"r²SCAN": 0.35, "HSE06": 0.37, "PBEsol": 0.33}, "initial-state_part_in_r²SCAN_eV": 1.35, "final-state_part_in_r²SCAN_eV": -1.0}], "in_r²SCAN": {"bader_charge_without_and_with_the_hole_e": [-1.16, -1.17], "species'_gain_of_bader_electrons_with_the_hole": 0.14, "correction_for_the_hole's_images_already_included_eV": 2.23}}, {"line": "C 1s", "atom": "C2", "which_is": "C in HNMe2 (which has no bond to the surface), bonded to 3 H and N", "atoms_like_it_with_itself": 2, "bond_lengths_ang": {"H": [1.09, 1.09, 1.1], "N": [1.46]}, "height_over_the_clean_face's_outermost_heavy_atom_ang": 1.4, "binding_energy_eV": {"r²SCAN": 291.32, "HSE06": 291.34, "PBEsol": 291.28}, "shifts": [{"from": "free HNMe2's C bonded to 3 H and N", "eV": {"r²SCAN": -0.08, "HSE06": -0.08, "PBEsol": -0.13}, "initial-state_part_in_r²SCAN_eV": 0.72, "final-state_part_in_r²SCAN_eV": -0.8}], "in_r²SCAN": {"bader_charge_without_and_with_the_hole_e": [0.36, -0.76], "species'_gain_of_bader_electrons_with_the_hole": 0.08, "range_of_the_like_atoms'_initial-state_shifts_from_this_one_eV": [0.0, 0.23], "correction_for_the_hole's_images_already_included_eV": 2.23}}], "agreement_of_the_functionals": {"shifts_whose_sign_they_agree_on": 1, "shifts_whose_sign_they_disagree_on": 0, "other_shifts_within_0.1_eV_of_zero_in_one_or_more": 1, "their_mean_span": "0.05 eV, or 22% of the shifts' mean size"}, "structure": {"about": "In Å, with z along the outward normal. The atoms with lines are numbered, and the rest of the species and the slab's nearest atoms follow.", "cell_ang": [[12.857, 0.0, 0.0], [-2.052, 12.692, 0.0], [0.0, 0.0, 22.0]], "atoms": ["N1 0.00 0.00 0.00", "C2 1.17 0.87 0.12", "C -0.48 -0.48 1.29", "H -1.34 -1.13 1.14", "H 0.30 -1.03 1.84", "H -0.79 0.37 1.90", "H 0.24 -0.80 -0.58", "H 1.48 1.20 -0.87", "H 2.01 0.36 0.61", "H 0.90 1.75 0.70", "H -1.08 0.73 -0.72", "O 2.15 -1.97 -1.26", "O -1.44 -2.33 -1.56", "O -1.82 1.30 -1.24", "O 1.02 -0.40 -3.04", "H -1.74 -2.89 -0.84", "H 2.11 -2.93 -1.24", "O -0.16 2.96 -2.59", "Si 2.35 -1.26 -2.70", "O 3.60 -0.25 -2.62", "O 2.35 3.09 -3.30", "Si -1.45 1.96 -2.65"]}, "run_times": ["the ground state of a slab in VASP, in PBEsol and then r²SCAN and then HSE06, with its answer to a field (122 atoms): 1,214 s on 16 vCPUs (AMD EPYC).", "a core hole of a slab in VASP, in PBEsol and then r²SCAN and then HSE06, 2 runs (122 atoms): 740 to 845 s each on 16 vCPUs (AMD EPYC, Intel Xeon)."]}